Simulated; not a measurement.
{"formula": "MnTaMoO6", "space_group": "P4_2nm", "property": "phonon spectrum", "method": {"name": "harmonic phonons by finite displacements in r²SCAN+U", "program": "The DFT code for the forces and phonopy 4.13 for the interpolation, with our own scripts for the force constants and sums", "known_error": "In our tests of r²SCAN on magnetic insulators, mostly with a U, the highest optical frequency at Γ, without any longitudinal shift, was typically 1% from the measured one and at worst 35% (17 crystals), and the entropy, which lacks the spins' part, up to 22% too low (4)."}, "notes": ["The force constants are from frozen waves at 6 distinct wavevectors, on a superlattice that is at least 9 Å across.", "The LO–TO splitting is from Born charges and ε∞ found by perturbation theory with PBEsol+U, on the crystal as relaxed in PBEsol+U, with a U of 3.9 eV on Mn and 4.38 eV on Mo, so the longitudinal modes and the highest frequency are less sure than the rest.", "On a superlattice under 10 Å across the displacements may be off by 5% or more, since it has few of the long waves on which they rest.", "The sums over the modes are given whether or not the crystal survives to each temperature, and leave out anharmonicity, thermal expansion and the spins' part.", "An instability between the calculated wavevectors could be missed, as could a weak one to a uniform strain.", "The Debye temperature is that of a Debye spectrum with the same mean frequency, and can lie far from the usual one, which rests on the sound waves.", "The dispersion's lines are in the reciprocal axes of the conventional cell, and run from Γ up to the wave that doubles the primitive cell. A point with * is interpolated, which is least sure for the lowest branches, and can make a real mode imaginary. At ζ = 0 the longitudinal modes have their shift for that direction. On a superlattice under 10 Å across, a low mode with * can be off by half or more, as one was in our test of HfVGe.", "The values leave out spin–orbit coupling.", "The remaining notes are on the crystal's structure and ground state.", "The gap in r²SCAN+U may be too narrow, but a U on Mo or W can also open a gap in a crystal that is really a metal.", "r²SCAN+U can choose the wrong magnetic order, or give one to a crystal that really has none."], "values": {"has_imaginary_modes": false, "highest_frequency_cm-1": 847, "optical_frequencies_at_gamma_cm-1": [54, 54, 113, 126, 126, 134, 151, 151, 201, 203, 206, 206, 211, 229, 233, 233, 237, 252, 274, 274, 290, 290, 298, 298, 311, 317, 379, 379, 406, 406, 410, 410, 412, 425, 444, 444, 468, 492, 492, 515, 562, 562, 593, 600, 600, 615, 623, 655, 696, 829, 847], "frequencies_at_zone_boundary_cm-1": {"A": [29, 29, 73, 73, 118, 118, 130, 136, 161, 161, 180, 181, 190, 190, 214, 214, 234, 235, 243, 243, 264, 277, 304, 308, 322, 323, 334, 352, 352, 365, 365, 368, 390, 392, 411, 411, 424, 424, 458, 458, 475, 475, 477, 487, 555, 555, 608, 608, 644, 654, 758, 766, 806, 810], "M": [35, 35, 69, 69, 97, 97, 117, 117, 149, 149, 203, 203, 215, 215, 218, 218, 234, 234, 261, 261, 266, 266, 306, 306, 316, 316, 323, 323, 344, 344, 377, 377, 392, 392, 405, 405, 436, 436, 447, 447, 482, 482, 482, 482, 554, 554, 609, 609, 650, 650, 762, 762, 808, 808], "Z": [42, 42, 57, 57, 111, 111, 111, 111, 149, 149, 157, 157, 175, 175, 197, 197, 239, 239, 272, 272, 279, 279, 280, 280, 291, 291, 296, 296, 383, 383, 404, 404, 407, 407, 417, 417, 447, 447, 470, 470, 489, 489, 563, 563, 600, 600, 602, 602, 622, 622, 702, 702, 843, 843], "X": [61, 61, 117, 117, 128, 128, 139, 139, 152, 152, 165, 165, 198, 198, 225, 225, 234, 234, 258, 258, 264, 264, 282, 282, 286, 286, 304, 304, 357, 357, 373, 373, 391, 391, 405, 405, 444, 444, 472, 472, 496, 496, 534, 534, 574, 574, 628, 628, 654, 654, 747, 747, 817, 817], "R": [68, 68, 111, 111, 125, 125, 146, 146, 154, 154, 169, 169, 201, 201, 211, 211, 231, 231, 245, 245, 252, 252, 277, 277, 302, 302, 319, 319, 363, 363, 366, 366, 384, 384, 417, 417, 437, 437, 486, 486, 494, 494, 532, 532, 564, 564, 630, 630, 654, 654, 747, 747, 816, 816]}, "dispersion_cm-1": {"(ζ, 0, 0)": {"ζ = 0": [0, 0, 0, 54, 65, 113, 126, 130, 134, 151, 179, 201, 203, 206, 211, 214, 229, 233, 237, 252, 272, 274, 278, 290, 290, 298, 311, 317, 353, 379, 379, 406, 406, 410, 410, 412, 425, 444, 446, 468, 492, 515, 548, 562, 593, 599, 601, 615, 623, 655, 696, 751, 829, 847], "ζ = 1/4*": [50, 73, 85, 86, 101, 101, 129, 131, 154, 166, 170, 184, 190, 201, 213, 218, 232, 247, 248, 259, 266, 273, 274, 276, 292, 295, 297, 316, 358, 364, 371, 386, 389, 409, 409, 417, 432, 441, 462, 469, 490, 507, 529, 550, 580, 585, 616, 625, 651, 655, 722, 752, 821, 832], "ζ = 1/2": [61, 61, 117, 117, 128, 128, 139, 139, 152, 152, 165, 165, 198, 198, 225, 225, 234, 234, 258, 258, 264, 264, 282, 282, 286, 286, 304, 304, 357, 357, 373, 373, 391, 391, 405, 405, 444, 444, 472, 472, 496, 496, 534, 534, 574, 574, 628, 628, 654, 654, 747, 747, 817, 817]}, "(ζ, ζ, 0)": {"ζ = 0": [0, 0, 0, 54, 65, 113, 126, 130, 134, 151, 179, 201, 203, 206, 211, 214, 229, 233, 237, 252, 272, 274, 278, 290, 290, 298, 311, 317, 353, 379, 379, 406, 406, 410, 410, 412, 425, 444, 446, 468, 492, 515, 548, 562, 593, 599, 601, 615, 623, 655, 696, 751, 829, 847], "ζ = 1/4*": [54, 64, 70, 86, 117, 121, 124, 142, 147, 157, 176, 181, 199, 215, 219, 224, 231, 236, 250, 260, 260, 263, 285, 289, 290, 295, 315, 319, 356, 360, 362, 371, 396, 406, 413, 414, 431, 443, 458, 470, 487, 493, 503, 558, 559, 575, 604, 614, 639, 660, 737, 772, 817, 826], "ζ = 1/2": [35, 35, 69, 69, 97, 97, 117, 117, 149, 149, 203, 203, 215, 215, 218, 218, 234, 234, 261, 261, 266, 266, 306, 306, 316, 316, 323, 323, 344, 344, 377, 377, 392, 392, 405, 405, 436, 436, 447, 447, 482, 482, 482, 482, 554, 554, 609, 609, 650, 650, 762, 762, 808, 808]}, "(0, 0, ζ)": {"ζ = 0": [0, 0, 0, 54, 54, 113, 126, 126, 134, 151, 151, 201, 203, 206, 206, 213, 229, 233, 233, 252, 267, 274, 274, 290, 290, 298, 298, 311, 379, 379, 403, 406, 406, 410, 410, 425, 444, 444, 468, 473, 492, 492, 562, 562, 593, 601, 601, 613, 623, 623, 696, 703, 837, 847], "ζ = 1/4*": [29, 29, 54, 54, 60, 122, 122, 122, 140, 148, 148, 182, 182, 199, 202, 202, 236, 236, 251, 262, 271, 276, 276, 291, 291, 297, 297, 302, 381, 381, 403, 405, 409, 409, 409, 423, 446, 446, 468, 472, 491, 491, 562, 562, 596, 600, 600, 609, 622, 623, 698, 704, 839, 846], "ζ = 1/2": [42, 42, 57, 57, 111, 111, 111, 111, 149, 149, 157, 157, 175, 175, 197, 197, 239, 239, 272, 272, 279, 279, 280, 280, 291, 291, 296, 296, 383, 383, 404, 404, 407, 407, 417, 417, 447, 447, 470, 470, 489, 489, 563, 563, 600, 600, 602, 602, 622, 622, 702, 702, 843, 843]}}, "density_of_states": {"bin_width_cm-1": 50, "percent_of_modes": [1, 6, 9, 10, 10, 11, 6, 9, 9, 7, 3, 4, 5, 2, 2, 2, 4]}, "mean_frequency_cm-1": 358, "mean_frequency_by_element_cm-1": {"Mn": 198, "Ta": 157, "Mo": 248, "O": 436}, "debye_temperature_of_the_mean_frequency_K": 686, "widest_gap_cm-1": 35, "branch_groups": [{"branches": 50, "range_cm-1": [0, 661], "kinetic_energy_percent": {"O": 64, "Mn": 12, "Mo": 12, "Ta": 12}}, {"branches": 2, "range_cm-1": [696, 772], "kinetic_energy_percent": {"O": 96}}, {"branches": 2, "range_cm-1": [806, 847], "kinetic_energy_percent": {"O": 97}}], "zero_point_energy_meV_per_atom": 66.5, "vibrational_free_energy_meV_per_atom": {"50 K": 66, "100 K": 65, "200 K": 56, "298 K": 40, "600 K": -46, "1000 K": -216}, "vibrational_entropy_J_per_K_mol_atoms": {"50 K": 1.2, "100 K": 4.6, "200 K": 12.5, "298 K": 19.3, "600 K": 34.3, "1000 K": 46.5}, "isochoric_heat_capacity_J_per_K_mol_atoms": {"50 K": 2.7, "100 K": 7.6, "200 K": 15.2, "298 K": 19.1, "600 K": 23.1, "1000 K": 24.2}, "isochoric_specific_heat_at_298_K_J_per_g_K": 0.402, "mean_on_site_force_constant_N_per_m": {"Mn": 148, "Ta": 417, "Mo": 459, "O": 211}, "rms_displacement_along_one_axis_at_298_K_Å": {"Mn": 0.077, "Ta": 0.069, "Mo": 0.063, "O": 0.078}, "rms_displacement_along_one_axis_at_0_K_Å": {"Mn": 0.043, "Ta": 0.03, "Mo": 0.032, "O": 0.055}, "rms_displacement_by_axis_at_298_K_Å": {"Mn": {"c": 0.071, "perpendicular to c": 0.08}, "Ta": {"c": 0.068, "perpendicular to c": 0.07}, "Mo": {"c": 0.06, "perpendicular to c": 0.064}, "O": {"c": 0.074, "perpendicular to c": 0.079}}}, "structure": {"cell": {"a": 4.704, "c": 9.413}, "sites": [["Mn", "2a", 0, 0, 0], ["Ta", "2a", 0, 0, 0.3401], ["Mo", "2a", 0, 0, 0.6674], ["O", "4c", 0.1888, 0.1888, 0.4999], ["O", "4c", 0.2076, 0.2076, 0.8238], ["O", "4c", 0.2142, 0.2142, 0.1812]], "relaxed_in": "r²SCAN+U (U = 1.7 eV on Mn and 2.7 eV on Mo)", "starting_structure": "a calculated one from the Alexandria database"}, "ground_state": {"method": "r²SCAN+U", "program": "dft", "energy_above_hull_meV_per_atom": 41, "magnetic_order": "antiferromagnetic"}, "notes_on_the_results": {"notes": ["The optical frequencies at Γ are without the shift of the longitudinal modes, which takes none above the highest.", "The zone's boundary is listed only where a wave doubles the cell. The softest mode there has 67% of its kinetic energy on Ta, 19% on Mo and 12% on Mn, and moves the atoms mostly perpendicular to c. Ta moves furthest.", "The forces are those of its calculated antiferromagnetic order at 0 K."]}, "run_times": {"this_property": ["r²SCAN+U single point, 73 runs (spin-polarised): from 42 s (36 atoms, 256 k-points) to 20 min (72 atoms, 128 k-points) on 16 vCPUs, summing to 5.9 h.", "r²SCAN+U single point (72 atoms, 128 k-points, spin-polarised): 10 min on 32 vCPUs (Intel Xeon).", "PBEsol+U single point, 2 runs (36 atoms, 32 k-points, spin-polarised): 22 to 27 s each on 4 vCPUs (AMD EPYC).", "PBEsol+U single point (36 atoms, 100 k-points, spin-polarised): 20 s on 16 vCPUs (AMD EPYC).", "PBEsol+U search for the lowest filling of the orbitals (36 atoms, 9 k-points, spin-polarised, light settings): 1.7 min on 4 vCPUs (AMD EPYC).", "PBEsol+U relaxation (36 atoms, 32 k-points, spin-polarised, 8 steps): 23 s on 16 vCPUs (AMD EPYC).", "PBEsol+U single point with band energies, 4 runs (36 atoms, 100 k-points, spin-polarised): from 44 s (bands at 30 k-points) to 60 s (bands at 45 k-points) on 16 vCPUs (AMD EPYC), summing to 3.2 min.", "PBEsol+U DFPT permittivity and Born charges with their ground state (36 atoms, 75 k-points, further k-points of its own for the field's response, spin-polarised): 2.0 min on 16 vCPUs (AMD EPYC).", "phonopy, phonon spectrum and thermal properties from given force constants (18 atoms): 4 s on 4 vCPUs (Intel Xeon).", "phonopy, phonon density of states from given force constants (18 atoms): 2 s on 4 vCPUs (Intel Xeon).", "phonopy, phonon dispersion from given force constants (18 atoms): 1 s on 4 vCPUs (Intel Xeon).", "Together these used 102 vCPU-hours."]}}